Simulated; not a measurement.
{"formula": "LiCl", "space_group": "Fm-3m", "property": "the gap in a hybrid made for molecules, with unscreened exchange at long range", "method": {"name": "a long-range corrected hybrid, starting from the crystal as relaxed in r²SCAN", "program": "dft", "settings": {"hybrid": "CAM-B3LYP"}, "run_in": "CAM-B3LYP", "as_run": ["The DFT code calculated the crystal as relaxed in r²SCAN, with no atom moved, in CAM-B3LYP, which has 19% exact exchange at short range and 65% at long range, with parameters fitted to molecules."], "in_general": "CAM-B3LYP (Yanai et al., 2004) and LC-ωPBE (Vydrov and Scuseria, 2006) lack a crystal's screening. Spin–orbit coupling and zero-point motion are left out. Allowing for those, in our tests CAM-B3LYP's gaps were 1 to 3 eV too wide in semiconductors and main-group oxides, and LC-ωPBE's 4 to 5, reaching 5 and 7 with partly filled d shells. CAM-B3LYP was within about 1 eV in alkali halides and alkaline-earth fluorides. The DFT code gives the levels and the moments. Our own scripts find the band edges, taking levels between the k-mesh's points from a like hybrid of shorter range."}, "notes": ["The DFT code calculated the crystal as relaxed in r²SCAN, with no atom moved, in CAM-B3LYP, which has 19% exact exchange at short range and 65% at long range, with parameters fitted to molecules."], "structure": {"cell": {"a": 5.113}, "sites": [["Li", "4a", 0, 0, 0], ["Cl", "4b", 0.5, 0.5, 0.5]], "relaxed_in": "r²SCAN", "starting_structure": "a measured one from the Crystallography Open Database"}, "values": {"band_gap_by_CAM-B3LYP_in_eV": 10.9}, "notes_on_the_results": {"notes": ["Band gap (CAM-B3LYP): 10.90 eV, direct, at Γ. The valence bands are as high at a point near k = (0.1, 0.1, 0), to within 0.01 eV. r²SCAN's own gap is 7.29 eV, and direct. Here k is in the reciprocal axes of the conventional cell."]}, "run_times": {"this_calculation": ["CAM-B3LYP single point (2 atoms, 5×5×5 k-mesh): 5 s on 16 vCPUs (Intel Xeon).", "The DFT code, double-range-separated hybrid single point with band energies (2 atoms, 5×5×5 k-mesh, bands at 2 k-points): 25 s on 16 vCPUs (Intel Xeon).", "Together these used 8.0 vCPU-minutes."]}}